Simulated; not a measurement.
{"formula": "TbMn2Si2", "space_group": "I4/mmm", "property": "thermal expansion", "method": {"name": "the quasi-harmonic approximation to first order (Grüneisen's relation), by finite displacements in r²SCAN", "program": "Our DFT code for the forces and stresses, with our own scripts for the phonons and their sums", "known_error": "In our test of r²SCAN on 24 metals, mostly elements, the mean coefficient near 300 K was typically 10% from the measured one, and nine in ten were within 27%, while along an axis r²SCAN and PBEsol differed by up to 7 × 10⁻⁶/K in seven metals, and by 17 in a layered one."}, "notes": ["The phonons are frozen waves at 4 special wavevectors, in supercells of up to 20 atoms, with the crystal pulled and pushed by up to 0.8%.", "The modes and the stiffness are kept as at 0 K, so above 300 K a real crystal's coefficient usually rises further than these do.", "The full quasi-harmonic approximation, which lets the crystal soften as it swells and here, as a simplification, takes each frequency as a straight line in the strain, is no surer than the first order.", "In our test, a finer set of wavevectors typically moved the Grüneisen parameter of a group of modes by under 0.1, but by up to 0.4, and its mean frequency by up to 6%.", "The listed modes are at the volume of 0 K, and their Grüneisen parameters are for pressure from all sides. A single mode's is less sure than a group's, above all at a low frequency.", "In a metal the axes are much less sure than their mean.", "Left out are defects, melting and other changes of phase, and any anharmonicity beyond the modes' shift with strain.", "The spins are held in their order of 0 K at every temperature, so the change of volume as that order is lost, as in Invar, is left out too, as is their heat capacity.", "Heat's excitation of an ion's low-lying d or f levels isn't calculated, so where such levels are unequally filled the axes can be far off.", "In our test of r²SCAN on magnetic metals, the mean coefficient was 1% too high for Fe, 18% too high for Co, 19% too low for Ni (against values from memory), and 2.4 times the measured one for Cr, which is near its Néel point.", "A mean coefficient is over the directions, and at one temperature unless a range is named. The bulk moduli are Reuss's bound. Those at 0 and 300 K are the static lattice's at those temperatures' volumes, so they have only the softening that comes from swelling. The modes are grouped by frequency, and their Grüneisen parameters are weighted by heat capacity. Those, the thermal pressures and any compliances are at the volume of 0 K with zero-point motion, and the mean coefficient is the thermal pressure over three times the modulus there.", "Wavevectors q are in the reciprocal axes of the conventional cell.", "Our tests of these vibrations against measurement had no crystal with a partly filled 4f shell in the core.", "The remaining notes are on the crystal's structure and ground state.", "Tb is calculated as trivalent, with its 4f electrons held in the core, so their moment and levels are left out. Its PAW file is pslibrary's, regenerated with an added f projector that was set by agreement with VASP.", "r²SCAN can give a metal moments that are too large, or that the real one lacks, and can choose the wrong order.", "r²SCAN's large moments on Mn made several metals' volumes over 5% too large in our tests."], "caution": "Some of these results are doubtful; see the notes after them.", "values": {"mean_linear_expansion_at_300_K_1e-6_per_K": 11.9, "expansion_by_axis_at_300_K_1e-6_per_K": {"a": 13.4, "b": 13.4, "c": 8.8}, "thermal_pressure_by_axis_at_300_K_MPa_per_K": {"a": 3.1, "b": 3.1, "c": 2.8}, "compliances_at_0_K_per_TPa": {"S11 + S12": 5.57, "S13": -1.33, "S33": 6.0}, "mean_linear_expansion_by_temperature_1e-6_per_K": {"100 K": 6.6, "200 K": 10.6, "300 K": 11.9, "400 K": 12.4, "500 K": 12.6, "700 K": 12.7, "1000 K": 12.7, "1300 K": null}, "mean_linear_expansion_from_300_to_1000_K_1e-6_per_K": 12.6, "fully_quasi_harmonic_expansion_at_300_K_1e-6_per_K": 12.4, "electrons_part_of_expansion_1e-6_per_K": -0.2, "mean_gruneisen_parameter_at_300_K": 1.32, "mean_frequency_by_third_of_the_modes_cm-1": {"lowest": 117, "middle": 205, "highest": 338}, "gruneisen_parameter_by_third_of_the_modes": {"lowest": 1.4, "middle": 1.3, "highest": 1.4}, "part_of_mean_expansion_by_third_of_the_modes_1e-6_per_K": {"lowest": 4.4, "middle": 4.0, "highest": 3.6}, "thermal_pressure_at_300_K_MPa_per_K": 3.0, "zero_point_swelling_percent_of_volume": 0.63, "volume_at_300_K_Å3_per_atom": 16.85, "density_at_300_K_g_per_cm3": 6.41, "static_bulk_modulus_GPa": 86, "bulk_modulus_at_0_K_GPa": 85, "bulk_modulus_at_300_K_GPa": 83, "heat_capacity_at_constant_pressure_at_300_K_J_per_K_mol_atoms": 23.2, "specific_heat_at_300_K_J_per_g_K": 0.357, "electrons_part_of_heat_capacity_J_per_K_mol_atoms": 0.4, "calculated_wavevectors": [{"at": "q = (0, 0, 1)", "percent_of_zone": 25.0, "modes_as_cm-1_and_gruneisen_parameter": [[80, 1.7], [89, 1.4], [98, 1.2], [118, 1.4], [119, 1.5], [181, 1.15], [186, 1.32], [187, 1.07], [219, 1.73], [256, 1.27], [327, 1.31], [327, 1.72], [328, 1.4], [331, 1.62], [411, 1.25]]}, {"at": "q = (1/2, 0, 1/2)", "percent_of_zone": 25.0, "modes_as_cm-1_and_gruneisen_parameter": [[93, 1.6], [108, 1.9], [115, 1.7], [137, 0.9], [157, 1.4], [160, 1.4], [185, 1.34], [200, 1.53], [207, 1.63], [275, 1.35], [315, 1.49], [316, 1.12], [326, 1.35], [327, 1.55], [401, 1.26]]}, {"at": "q = (1/2, 0, 1/2)", "percent_of_zone": 25.0, "modes_as_cm-1_and_gruneisen_parameter": [[94, 1.3], [113, 1.8], [117, 1.7], [133, 0.9], [151, 1.4], [161, 1.4], [185, 1.44], [193, 1.36], [198, 1.46], [280, 1.4], [303, 1.26], [317, 1.59], [326, 1.45], [328, 1.4], [402, 1.2]]}, {"at": "q = (1/2, 1/2, 0)", "percent_of_zone": 25.0, "modes_as_cm-1_and_gruneisen_parameter": [[98, 1.4], [107, 1.2], [112, 1.3], [146, 0.7], [165, 1.1], [183, 1.51], [184, 1.6], [188, 1.19], [197, 0.79], [266, 0.96], [289, 0.86], [322, 1.65], [328, 1.53], [330, 1.42], [412, 1.25]]}]}, "structure": {"cell": {"a": 3.967, "c": 10.567}, "sites": [["Tb", "2a", 0, 0, 0], ["Mn", "4d", 0, 0.5, 0.25], ["Si", "4e", 0, 0, 0.3862]], "relaxed_in": "r²SCAN", "starting_structure": "a calculated one from the Materials Project"}, "ground_state": {"method": "r²SCAN", "program": "our DFT code", "energy_above_hull_meV_per_atom": 0, "magnetic_order_without_4f_moments": "antiferromagnetic"}, "notes_on_the_results": {"notes": ["The wavevectors were chosen by the learned potential PET-OMat, which gives 9.1 × 10⁻⁶/K for the mean coefficient at 300 K, on a structure that the potential relaxed and DFT didn't. In our tests such a set typically missed a denser one's mean coefficient by 1%, and one time in ten by 4%, and an axis by three times as much.", "By 1300 K its length along an axis has changed by over 1.7%, beyond which this first-order theory isn't trusted. At face value, and if the crystal stays solid, its mean coefficient is 12.6 × 10⁻⁶/K at 1300 K, which isn't counted as a result.", "No mode at these wavevectors has a negative Grüneisen parameter.", "In DFT the crystal has no imaginary mode at the wavevectors that were calculated for these numbers, near the volume that zero-point motion gives it. The electrons are smeared by 0.25 eV, which can hide an instability that comes from states near the Fermi level. The crystal is stable throughout the zone in the learned potential PET-OMat, on a structure that the potential relaxed and DFT didn't.", "The expansion and the heat capacity lack the part of the 4f electrons that are held in the core.", "A wavevector is listed more than once where its magnetic state makes waves of that name unlike.", "A separate calculation of its harmonic spectrum, by frozen waves, found no imaginary mode at its own wavevectors.", "The remaining notes are on the crystal's structure and ground state.", "In its magnetic order, a distortion strains the crystal by up to 0.4% and shifts atoms by up to 0.01 Å, which is averaged out in the structure that is given."]}, "run_times": {"this_property": ["The learned potential PET-OMat, relaxation, and quasi-harmonic phonons in supercells (5-atom unit cell): 50 s on 4 vCPUs (AMD EPYC).", "Our DFT code, r²SCAN single point, 142 runs (spin-polarised): from 13 s (10 atoms, 600 k-points) to 2.4 min (20 atoms, 96 k-points) on 16 vCPUs, summing to 1.7 h.", "Together these used 28 vCPU-hours."]}}